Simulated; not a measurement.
{"formula": "Ti3Pd4Cu2", "space_group": "C2/c", "property": "relaxed structure and formation energy", "method": {"name": "r²SCAN", "program": "dft", "known_error": "On alloys and other crystals with few anions or none in our tests, it missed measured formation enthalpies by 0.05 eV per atom and volumes by 1.5% on average. Its competing phases and elements may have used any of our builds. Put on one zero, their energies agreed within 0.13 meV per atom in nine of ten, but about one magnetic run in fifty ended in another state."}, "notes": ["A learned potential took the relaxation's first steps, and DFT finished it. No distortion of lower symmetry was looked for, except any that an order of spins or orbitals brings, so the crystal may be unstable against one.", "The hull is built from a list of measured and predicted phases of these elements, in the same method. Most of those were relaxed by a learned potential and then loosely by DFT, which in a few left the potential's cell as it was.", "In our tests the cohesive energies of 22 transition metals missed by 0.4 eV per atom on average, and a compound carries its elements' errors in proportion.", "The states at the Fermi level are averaged over about 0.1 eV.", "A label such as Ti1 counts that element's sites, in the structure's order.", "The formation energy is relative to ω-Ti (lower in r²SCAN than its usual form), fcc Pd (ferromagnetic in r²SCAN, unlike the real metal; the moments lower that metal by about 10 meV per Pd atom) and fcc Cu.", "Our list of phases has no other structure of this formula, so none was compared."], "values": {"formation_energy_eV_per_atom": -0.475, "energy_above_hull_meV_per_atom": 54, "cohesive_energy_eV_per_atom": 4.72, "band_gap_eV": 0.0, "states_at_fermi_level_per_eV_per_atom": 0.52, "unenhanced_sommerfeld_coefficient_mJ_per_K2_per_mol_of_atoms": 1.23, "density_g_per_cm3": 8.86, "volume_Å3_per_atom": 14.5, "magnetic_order": "none", "dimensions_of_bonding": 3, "is_polar": false, "nearest_neighbours_Å": {"Cu–Cu": 2.55, "Pd–Cu": 2.6, "Ti–Cu": 2.6, "Ti–Pd": 2.61}, "neighbours": {"Ti1": "6 Cu (2 at 2.60, 2 at 2.64 and 2 at 2.70 Å), 4 Pd (2 at 2.61 and 2 at 2.64 Å) and 4 Ti (2 at 3.27 and 2 at 3.30 Å)", "Ti2": "8 Pd at 2.66 to 2.85 Å, 2 Cu at 2.67 and 2.79 Å and 4 Ti (1 at 3.20, 2 at 3.24 and 1 at 3.30 Å)", "Pd1": "1 Cu at 2.60 Å, 5 Ti at 2.64 to 2.85 Å and 5 Pd at 2.72 to 3.15 Å", "Pd2": "5 Ti at 2.61 to 2.76 Å, 3 Cu (1 at 2.62, 1 at 2.65 and 1 at 2.70 Å) and 5 Pd at 2.77 to 3.20 Å", "Cu": "1 Cu at 2.55 Å, 5 Ti at 2.60 to 2.79 Å and 4 Pd at 2.60 to 2.70 Å"}, "lowest_mixture_of_other_formulas": [{"formula": "Ti2Pd3Cu", "space_group": "P4mm", "share_of_atoms": 0.667, "formation_energy_eV_per_atom": -0.566, "structure_is_by_analogy": true}, {"formula": "TiPdCu", "space_group": "Pnma", "share_of_atoms": 0.333, "formation_energy_eV_per_atom": -0.456, "structure_is_by_analogy": true}], "energy_above_that_mixture_meV_per_atom": 54}, "structure": {"cell": {"a": 12.508, "b": 9.121, "c": 4.642, "beta": 99.62}, "sites": [["Ti", "4e", 0, 0.1267, 0.25], ["Ti", "8f", 0.1705, 0.376, 0.0792], ["Pd", "8f", 0.0603, 0.373, 0.5313], ["Pd", "8f", 0.2113, 0.1209, 0.3636], ["Cu", "8f", 0.1031, 0.1265, 0.8087]], "relaxed_in": "r²SCAN", "before_relaxation": {"source": "a calculated one from the Alexandria database", "space_group": "C2/c", "cell": {"a": 12.613, "b": 9.208, "c": 4.688, "beta": 99.61}, "sites": [["Ti", "4e", 0, 0.1266, 0.25], ["Ti", "8f", 0.1701, 0.376, 0.0795], ["Pd", "8f", 0.0602, 0.3731, 0.5306], ["Pd", "8f", 0.2117, 0.1213, 0.3621], ["Cu", "8f", 0.1034, 0.1266, 0.8082]]}}, "notes_on_the_results": {"notes": ["No lower state came from starting with parallel or opposed spins."]}, "run_times": {"relaxation_and_ground_state": ["The learned potential PET-MAD, first guess at the structure, which DFT may not use (18 atoms): 28 s on 4 vCPUs (AMD EPYC).", "r²SCAN single point (18 atoms, 36 k-points, spin-polarised): 40 s on 4 vCPUs (Intel Xeon).", "r²SCAN single point, 10 runs: from 9 s to 65 s (both of those: 18 atoms, 144 k-points, spin-polarised, light settings) on 16 vCPUs, summing to 5.5 min.", "r²SCAN relaxation (18 atoms, 147 k-points, 5 steps): 23 s on 16 vCPUs (Intel Xeon).", "r²SCAN single point with band energies (18 atoms, 175 k-points, bands at 257 k-points): 43 s on 16 vCPUs (Intel Xeon).", "Together these used 1.8 vCPU-hours."]}}